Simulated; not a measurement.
{"material": "amorphous Zn₄₇In₃₉Sn₁₄ oxide", "family": "amorphous oxide semiconductors", "design": {"base": "Zn", "second": "In", "second_percent": 39, "third": "Sn", "third_percent": 14, "fourth": null, "fourth_percent": 0}, "nominal_atomic_percent": {"In": 16.7, "O": 57.17, "Sn": 6.0, "Zn": 20.13}, "method": "One cell of this glass, which learned potentials quenched from the melt and DFT then relaxed. One cell's values scatter about the glass's. Springs kept the hot anions from pairing. So fast a quench leaves more disorder than a real glass has, and the composition may really crystallise or unmix. VASP then calculated the cells in r²SCAN+rVV10 at one k-point, without spin. A cell counts as relaxed if no force is over 0.15 eV/Å. A learned potential proposes how the ions follow a strain or a field, and directions in which it slides are pinned. That can leave one cell's modulus a fifth too high. The moduli are Voigt's averages, an upper bound. Neighbours are counted within 1.32 times the cation's usual distance to its three nearest anions, and their means are over the cations. The mean bond length averages each kind of bond's median. The formation energy is from the elements' crystals and molecules, whose runs had their own cutoff and k-meshes, with no correction. The electrons' responses are plain r²SCAN's. The spectrum is of independent electrons on a finer mesh, with the empty bands raised by HSE06's shift. Tauc's line is fitted where α is 30,000 to 200,000 per cm, and no gap is given where it ends well below the cells' lowest transitions. The index is at 633 nm, from ε∞ in a finite field, with that spectrum's dispersion.", "check_against_measurements": {"summary": "Against measurements on dense films and bulk glasses of oxides and oxynitrides, this method's mean error, and its root-mean-square error in a change, were: density 1% low and 5% (45 cases); Young's modulus 18% low and 21% (29 cases); index 1% high and 3% (34 cases); dielectric constant κ 3% low and 37% (76 cases); Tauc gap 13% low and 23% (31 cases, and 1 with no value). Over amorphous materials of all sorts, they were 1% high and 2% for 50 bond lengths, and 1% high and 13% for 53 coordination numbers. No formation energy or thermal conductivity was compared.", "properties": {"density": {"bar": "met", "least_change_taken_as_resolved": "12%"}, "Young's modulus": {"bar": "missed, with an error in a change of 21% (23% among films), against a bar of 11% and 64% for predicting no change", "least_change_taken_as_resolved": "26%"}, "refractive index": {"bar": "missed, with an error in a change of 4.1% among films, against a bar of 3.5% and 19% for predicting no change", "least_change_taken_as_resolved": "7%"}, "dielectric constant κ": {"bar": "missed, with an error in a change of 37% (45% among films), against a bar of 15% and 90% for predicting no change", "least_change_taken_as_resolved": "57%"}, "mean bond length": {"bar": "missed, with an error in a change of 2.7% among films, against a bar of 2% and 22% for predicting no change", "least_change_taken_as_resolved": "4%"}, "mean coordination number": {"bar": "missed, with an error in a change of 13% (15% among films), against a bar of 10% and 69% for predicting no change", "least_change_taken_as_resolved": "17%"}}}, "atoms_in_the_cell": {"In": 16, "O": 56, "Sn": 6, "Zn": 20}, "density_g_per_cm3": 6.415, "youngs_modulus_gpa": 111.111, "mean_coordination": 5.024, "mean_bond_length_angstrom": 2.066, "formation_energy_ev_per_atom": -1.703, "bulk_modulus_gpa": 117.915, "shear_modulus_gpa": 41.368, "failures": [], "structure_from_the_learned_potential": {"cubic_cell_side_angstrom": 10.73, "positions_angstrom": {"In": [[9.227, 3.917, 4.138], [1.064, 1.852, 4.356], [3.359, 1.785, 10.466], [3.784, 4.832, 7.17], [7.947, 8.118, 10.358], [2.981, 7.89, 5.519], [5.665, 6.009, 4.54], [4.565, 7.547, 1.886], [7.062, 0.91, 4.4], [1.621, 5.69, 3.842], [0.443, 7.508, 8.198], [6.077, 2.141, 1.486], [7.635, 8.515, 2.762], [2.859, 9.766, 8.083], [5.484, 4.795, 10.042], [6.868, 3.681, 6.571]], "O": [[4.783, 0.591, 0.77], [2.333, 5.682, 5.822], [8.03, 4.179, 2.394], [3.661, 6.799, 3.771], [8.288, 2.378, 5.31], [10.218, 5.635, 7.533], [5.827, 1.552, 6.129], [10.443, 2.867, 2.74], [6.315, 6.715, 2.744], [7.548, 5.882, 7.516], [7.203, 5.885, 10.368], [2.562, 3.856, 3.243], [1.143, 5.754, 1.867], [3.748, 8.968, 9.86], [6.085, 9.785, 3.721], [8.181, 7.814, 4.743], [9.259, 9.826, 3.238], [2.781, 2.089, 5.619], [2.102, 4.013, 8.076], [1.688, 0.616, 2.88], [4.014, 6.035, 0.581], [1.917, 3.201, 0.326], [9.113, 9.91, 10.657], [6.351, 8.724, 0.965], [0.982, 8.511, 4.583], [7.462, 2.922, 0.04], [3.366, 9.204, 2.196], [0.407, 1.775, 8.297], [8.429, 3.146, 7.911], [4.636, 3.361, 0.571], [8.901, 7.243, 1.534], [4.599, 6.108, 8.591], [5.05, 1.669, 3.466], [3.418, 1.095, 8.461], [3.589, 9.829, 6.101], [5.364, 3.582, 8.197], [1.67, 0.461, 10.685], [0.079, 3.133, 5.715], [1.413, 6.381, 9.863], [10.58, 0.452, 5.6], [2.464, 7.73, 7.567], [4.993, 4.298, 5.492], [9.759, 8.155, 6.749], [6.698, 8.642, 8.76], [7.616, 5.063, 5.07], [10.321, 5.641, 4.691], [5.325, 7.476, 6.0], [9.988, 4.607, 10.572], [7.74, 1.326, 2.404], [10.031, 1.534, 0.443], [0.845, 9.554, 8.656], [8.965, 0.504, 8.282], [6.319, 0.535, 9.05], [9.673, 7.2, 9.688], [7.874, 10.205, 5.879], [0.818, 8.647, 1.185]], "Sn": [[0.045, 6.886, 0.673], [9.192, 3.229, 1.083], [9.805, 9.356, 5.136], [9.657, 1.831, 6.851], [10.571, 0.234, 9.613], [8.925, 6.393, 6.056]], "Zn": [[2.388, 9.46, 0.442], [7.746, 1.846, 9.245], [3.24, 7.034, 9.64], [1.069, 1.774, 1.448], [9.053, 0.126, 1.595], [1.071, 4.374, 9.728], [4.516, 10.641, 2.66], [3.963, 3.13, 4.261], [1.385, 9.386, 2.923], [4.194, 0.751, 5.488], [0.834, 4.687, 6.601], [7.569, 5.788, 1.535], [5.522, 9.878, 10.248], [6.496, 8.868, 5.429], [7.45, 10.117, 7.799], [5.221, 1.632, 7.962], [2.853, 4.58, 1.395], [8.787, 5.306, 9.046], [2.074, 2.146, 7.452], [6.074, 7.108, 7.823]]}}, "structure_relaxed_by_dft": {"cubic_cell_side_angstrom": 10.715, "positions_angstrom": {"In": [[9.214, 3.906, 4.134], [1.071, 1.859, 4.35], [3.358, 1.785, 10.454], [3.782, 4.835, 7.156], [7.933, 8.1, 10.342], [2.987, 7.883, 5.507], [5.664, 6.001, 4.529], [4.556, 7.54, 1.88], [7.059, 0.901, 4.398], [1.611, 5.693, 3.837], [0.442, 7.494, 8.187], [6.077, 2.141, 1.489], [7.627, 8.491, 2.758], [2.859, 9.749, 8.072], [5.477, 4.789, 10.028], [6.848, 3.659, 6.554]], "O": [[4.779, 0.596, 0.773], [2.334, 5.676, 5.812], [7.999, 4.152, 2.401], [3.654, 6.789, 3.756], [8.286, 2.366, 5.304], [10.198, 5.618, 7.522], [5.836, 1.568, 6.12], [10.435, 2.868, 2.735], [6.305, 6.696, 2.73], [7.526, 5.881, 7.5], [7.193, 5.886, 10.344], [2.537, 3.844, 3.245], [1.128, 5.74, 1.866], [3.753, 8.954, 9.843], [6.08, 9.757, 3.719], [8.153, 7.799, 4.743], [9.253, 9.805, 3.239], [2.781, 2.086, 5.608], [2.117, 4.002, 8.069], [1.667, 0.607, 2.878], [4.015, 6.021, 0.585], [1.917, 3.198, 0.322], [9.093, 9.891, 10.641], [6.341, 8.714, 0.966], [0.983, 8.498, 4.584], [7.447, 2.936, 0.042], [3.353, 9.188, 2.2], [0.406, 1.795, 8.301], [8.421, 3.166, 7.903], [4.635, 3.358, 0.576], [8.893, 7.222, 1.541], [4.586, 6.101, 8.584], [5.05, 1.666, 3.47], [3.408, 1.08, 8.453], [3.614, 9.816, 6.097], [5.354, 3.581, 8.189], [1.673, 0.462, 10.667], [0.08, 3.137, 5.706], [1.412, 6.369, 9.845], [10.571, 0.458, 5.6], [2.457, 7.723, 7.547], [4.986, 4.295, 5.482], [9.746, 8.144, 6.741], [6.685, 8.645, 8.747], [7.603, 5.044, 5.062], [10.302, 5.64, 4.676], [5.296, 7.456, 5.995], [9.973, 4.61, 10.563], [7.731, 1.313, 2.409], [10.013, 1.531, 0.441], [0.838, 9.55, 8.625], [8.953, 0.513, 8.271], [6.305, 0.549, 9.038], [9.653, 7.191, 9.663], [7.863, 10.193, 5.872], [0.816, 8.628, 1.171]], "Sn": [[0.039, 6.866, 0.661], [9.183, 3.229, 1.081], [9.802, 9.348, 5.137], [9.65, 1.84, 6.849], [10.558, 0.237, 9.604], [8.907, 6.382, 6.047]], "Zn": [[2.394, 9.449, 0.442], [7.734, 1.852, 9.237], [3.234, 7.025, 9.632], [1.072, 1.779, 1.448], [9.057, 0.121, 1.601], [1.068, 4.358, 9.704], [4.523, 10.614, 2.652], [3.962, 3.14, 4.251], [1.373, 9.363, 2.908], [4.199, 0.753, 5.462], [0.844, 4.681, 6.598], [7.557, 5.763, 1.53], [5.523, 9.872, 10.231], [6.475, 8.85, 5.439], [7.43, 10.121, 7.787], [5.197, 1.632, 7.945], [2.848, 4.577, 1.396], [8.764, 5.27, 9.02], [2.076, 2.136, 7.439], [6.056, 7.109, 7.823]]}}, "run_times": ["melt and quench on the learned potential PET-MAD-S 1.6 (with VASP's single points, to correct its pressure), 6 runs (96 to 103 atoms): 2,151 to 7,157 s each on 16 vCPUs (AMD EPYC, Intel Xeon).", "r²SCAN+rVV10 relaxation in VASP, 6 runs (96 to 103 atoms): 946 to 3,674 s each on 16 vCPUs (AMD EPYC).", "r²SCAN response to a field in VASP, 4 runs (96 to 103 atoms): 2,822 to 4,693 s each on 16 vCPUs (AMD EPYC).", "r²SCAN+rVV10 force constants in VASP, 4 runs (96 to 103 atoms): 1,630 to 3,022 s each on 16 vCPUs (AMD EPYC, Intel Xeon).", "r²SCAN+rVV10 elastic constants in VASP, 6 runs (96 to 103 atoms): 2,795 to 7,445 s each on 16 vCPUs (AMD EPYC).", "HSE06 levels in VASP, 4 runs (96 to 103 atoms): 177 to 462 s each on 16 vCPUs (AMD EPYC, Intel Xeon).", "r²SCAN optical spectrum in VASP, 4 runs (96 to 103 atoms): 1,187 to 1,937 s each on 16 vCPUs (AMD EPYC, Intel Xeon)."]}